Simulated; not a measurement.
{"formula": "La2O2(O2)", "space_group": "C2/m", "property": "lattice thermal conductivity", "of": {"temperature_K": 600}, "method": {"name": "the phonons' Boltzmann equation with three-phonon, four-phonon and isotope scattering, and wave-like tunnelling between branches, on forces from r²SCAN", "program": "The DFT code, phono3py 4.13 and FourPhonon 1.3, with our own scripts for the force constants", "known_error": "In our test of r²SCAN near 300 K on 7 crystals with such strongly damped phonons, it was typically a factor of 1.4 from the measured value, and mostly too low."}, "notes": ["The conductivity is a mean over directions, for the perfect lattice as it is at 0 K, whether or not that survives to this temperature.", "The force constants were fitted to the forces in 244 randomly displaced supercells, with Born charges found by perturbation theory with r²SCAN.", "The strongest bonds set the cubic forces' share, which says little of a loosely held atom.", "The carriers' medians are weighted by the heat that each mode carries, and that of the free path needn't be the product of the other two. These medians follow whichever modes still carry the heat, so more scattering can raise them.", "Branches are counted from the lowest at each wavevector.", "The phonons' mesh has 2,106 wavevectors, and a listed mode's share of the heat is that of all its equivalent wavevectors together. The modes nearest Γ also stand for the longer waves that the mesh misses, so their shares, and those of the lowest frequencies, depend on the mesh.", "Tunnelling between branches is in the conductivity, and is left out of the shares of the heat and of the medians. Tunnelling isn't calculated again for any figure in grains, with one isotope or without four-phonon scattering.", "The grains' walls are taken to scatter every phonon.", "Wavevectors q are in the reciprocal axes of the conventional cell.", "The remaining notes are on the crystal's structure and ground state.", "The gap in r²SCAN is typically 20 to 30% too narrow, by our tests."], "caution": "Some of these results are doubtful; see the notes after them.", "values": {"conductivity_W_per_m_K": 4.3, "conductivity_by_axis_W_per_m_K": {"a": 4.8, "b": 4.5, "c": 3.4}, "principal_conductivities_W_per_m_K": [3.3, 4.5, 5.0], "isotopically_pure_conductivity_W_per_m_K": 4.3, "conductivity_in_100_nm_grains_W_per_m_K": 3.3, "lattice_thermal_diffusivity_mm2_per_s": 1.7, "isochoric_heat_capacity_MJ_per_m3_K": 2.54, "heat_carriers": {"median_free_path_nm": 14, "median_speed_km_per_s": 2.7, "median_lifetime_ps": 4.9, "percent_of_heat_capacity_that_carries_half_the_heat": 1.6}, "frequency_below_which_heat_is_carried_cm-1": {"50%": 72, "90%": 158}, "percent_of_heat_by_frequency_cm-1": {"0 to 25": 10, "25 to 50": 24, "50 to 75": 18, "75 to 100": 17, "100 to 125": 12, "125 to 150": 8, "150 to 175": 3, "175 to 200": 2, "200 to 225": 1, "225 to 250": 1, "over 250": 5}, "percent_of_heat_by_branch": {"1": 25, "2": 27, "3": 25, "4": 8, "5": 7, "6": 2, "7 to 18": 7}, "modes_that_carry_the_most_heat": [{"branch": 3, "at": "q = (0, 1/13, 0)", "equivalent_wavevectors": 2, "frequency_cm-1": 35, "speed_km_per_s": 5.6, "lifetime_ps": 27, "percent_of_heat": 1.9}, {"branch": 3, "at": "q = (1/9, 0, 0)", "equivalent_wavevectors": 2, "frequency_cm-1": 32, "speed_km_per_s": 5.7, "lifetime_ps": 30, "percent_of_heat": 1.8}, {"branch": 3, "at": "q = (0, 1/13, 1/9)", "equivalent_wavevectors": 4, "frequency_cm-1": 47, "speed_km_per_s": 5.5, "lifetime_ps": 16, "percent_of_heat": 1.7}, {"branch": 1, "at": "q = (0, 0, 1/9)", "equivalent_wavevectors": 2, "frequency_cm-1": 16, "speed_km_per_s": 3.0, "lifetime_ps": 100, "percent_of_heat": 1.7}, {"branch": 3, "at": "q = (0, 0, 1/9)", "equivalent_wavevectors": 2, "frequency_cm-1": 31, "speed_km_per_s": 5.7, "lifetime_ps": 28, "percent_of_heat": 1.6}, {"branch": 2, "at": "q = (0, 1/13, 0)", "equivalent_wavevectors": 2, "frequency_cm-1": 20, "speed_km_per_s": 3.2, "lifetime_ps": 71, "percent_of_heat": 1.6}, {"branch": 3, "at": "q = (1/9, 1/13, 0)", "equivalent_wavevectors": 4, "frequency_cm-1": 49, "speed_km_per_s": 5.8, "lifetime_ps": 13, "percent_of_heat": 1.6}, {"branch": 2, "at": "q = (1/9, 1/13, −1/9)", "equivalent_wavevectors": 4, "frequency_cm-1": 28, "speed_km_per_s": 3.0, "lifetime_ps": 42, "percent_of_heat": 1.2}], "heat_capacity_weighted_anharmonic_linewidth_percent_of_frequency": 5.9, "that_linewidth_without_four_phonon_scattering_percent": 3.4, "cubic_forces_at_classical_thermal_displacements_percent_of_harmonic": 26, "four_phonon_percent_of_heat_carrying_phonons_scattering": 9, "tunnelling_percent_of_conductivity": 7}, "structure": {"cell": {"a": 6.811, "b": 4.126, "c": 6.684, "beta": 97.84}, "sites": [["La", "4i", 0.2009, 0, 0.2312], ["O", "4i", 0.1533, 0, 0.8614], ["O", "4i", 0.4271, 0, 0.5728]], "relaxed_in": "r²SCAN", "starting_structure": "a calculated one from the Open Quantum Materials Database"}, "ground_state": {"method": "r²SCAN", "program": "dft", "energy_above_hull_meV_per_atom": 0, "magnetic_order": "none"}, "notes_on_the_results": {"notes": ["The direction of the lowest principal value lies 12° from c.", "The conductivity would be 11% higher without four-phonon scattering, and unchanged in the relaxation-time approximation.", "Our own correction for the longest sound waves, which phono3py's mesh samples poorly, gives 9% of the conductivity.", "At 600 K its phonons are strongly damped. Heat then also shifts their frequencies, which is left out, and can change the value by a third or more.", "A separate calculation of its harmonic spectrum, by frozen waves, found no imaginary mode at its own wavevectors."]}, "run_times": {"this_property": ["Drawing of randomly displaced supercells: 1 s on 4 vCPUs (AMD EPYC).", "r²SCAN single point, 248 runs: from 5 s (18 atoms, 2×2×2 k-mesh) to 23 s (30 atoms, 15 k-points) on 4 vCPUs, summing to 44 min.", "r²SCAN DFPT permittivity and Born charges with their ground state (6 atoms, 108 k-points, 108-point k-mesh for the density and further k-points of its own for the field's response): 6 s on 16 vCPUs (AMD EPYC).", "phono3py and FourPhonon, phonon Boltzmann transport with three-phonon scattering and randomly sampled four-phonon processes, after a fit of force constants to given forces (6 atoms, 2,106 three-phonon q-points): 4.9 min on 16 vCPUs (AMD EPYC).", "Together these used 4.3 vCPU-hours."]}}